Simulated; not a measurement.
{"formula": "Ca4Sb2O", "space_group": "I4/mmm", "property": "point defect", "of": {"defect": "Yb on Ca's site", "site": ["Ca", "4c", 0, 0.5, 0]}, "method": {"name": "r²SCAN+rVV10 supercell at one k-point, searched from several starting structures in PBEsol, corrected for its size, and set against HSE06's band edges", "program": "VASP 6.6.1, with our DFT code for the band edges and the permittivity, and pydefect 0.10.1 for the correction", "known_error": "Levels of a 4f shell weren't checked against measurement, but in r²SCAN Eu's lay 1.1 and 2.9 eV nearer the valence band, in two crystals, than an empirical model of spectra puts them; formation energies were 0.5 eV off for Schottky and Frenkel pairs, nearly all in halides, and a like calculation of neutral oxygen vacancies was 0.8 eV off."}, "notes": ["Charges from +2 to −2 were calculated, in a supercell of 49 atoms whose images lie 10.4 Å apart. There, at one mean-value k-point, away from Γ, VASP relaxed 14 defect structures with PBEsol, and then, with r²SCAN+rVV10, the best at each charge that the defect held. A relaxation stops, often at its first step in the second functional, once it is predicted to gain under 4 meV more in the first or 8 meV in the second, and that gain is counted. One that runs out of steps may have up to 50 meV left. The size correction (after Kumagai and Oba) uses a static permittivity of 17 to 33 by axis. Of two sites it is on the one that is lowest at a charge of 0, by 0.16 eV in PBEsol. Its other charges were started only there, and on another site its levels may differ.", "An electron that might trap itself beside it wasn't sought. Only the nearest neighbours are listed, so longer bonds may be left out.", "The remaining notes are on the crystal's structure and ground state.", "The gap in r²SCAN+rVV10 is typically 20 to 30% too narrow, by our tests.", "With spin–orbit coupling a gap in r²SCAN+rVV10 is usually too narrow, so it needn't be nearer the real one than the gap without."], "caution": "Some of these results are doubtful; see the notes after them.", "structure": {"cell": {"a": 4.668, "c": 16.212}, "sites": [["Ca", "4c", 0, 0.5, 0], ["Ca", "4e", 0, 0, 0.1651], ["Sb", "4e", 0, 0, 0.3607], ["O", "2a", 0, 0, 0]], "relaxed_in": "r²SCAN+rVV10", "starting_structure": "a measured one from the Crystallography Open Database"}, "values": {"stable_charges": null, "transition_levels": null, "formation_energy_with_fermi_level_at_valence_band_top_eV": null, "formation_energy_with_fermi_level_in_mid_gap_eV": null}, "ground_state": {"method": "r²SCAN+rVV10", "program": "our DFT code", "energy_above_hull_meV_per_atom": 0, "magnetic_order": "none"}, "notes_on_the_results": {"notes": ["The band edges are HSE06's, by our DFT code, 1.5 eV apart. Aligned by the mean electrostatic potential, HSE06's valence-band top lies 0.18 eV below r²SCAN+rVV10's, and its conduction-band bottom 0.15 eV above r²SCAN+rVV10's, whose gap is 1.21 eV with the supercell's settings. These values leave out spin–orbit coupling, which narrows the ground state's gap by 0.18 eV. Unless it is said below, a deep level stays put while those edges move, so its depth changes by that edge's shift.", "The defect's levels aren't settled, since at a charge of +2 a run didn't finish or didn't settle.", "The study goes on without counting those runs of the defect, so none of the numbers below is settled. As the Fermi level rises through the gap, the defect's charge goes from +1 to 0. (+1/0) lies 0.54 eV above the valence-band top and 1.00 eV below the conduction-band bottom.", "At a charge of 0, it has 2 O at 2.30 to 2.35 Å and 4 Sb at 3.19 to 3.25 Å, where Ca had 2 O at 2.33 Å and 4 Sb at 3.25 Å. At a charge of +1, with one unpaired electron and 72% of the atoms' spin on one Yb, it has 2 O at 2.27 Å and 4 Sb at 3.18 Å, where Ca had 2 O at 2.33 Å and 4 Sb at 3.25 Å.", "Formation energy, not settled: 0.00 eV with the Fermi level in mid-gap (−0.54 eV at the valence-band top and 0.00 eV at the conduction-band bottom), under the conditions of growth that favour the defect most, with chemical potentials, counted from the elements at 0 K, of 0.00 eV for Yb and −0.04 eV for Ca, in equilibrium with solid Ca₂Yb₂Sb₂O from our own calculations. Where the energy is below zero, the defect would form until it had moved the Fermi level.", "At a charge of +1 the defect can capture an electron from the conduction-band bottom, which frees 1.00 eV. Its luminescence isn't settled, since its levels aren't, so these numbers are only for information. The atoms then move, by 1.3 amu^½ Å in mass-weighted distance, and give 0.20 eV to phonons, so the emission peaks at 0.80 eV. Of that relaxation, 0.14 eV is the correction for the cell's size, mostly for the ions' polarisation beyond it. The motion and its forces are only those within the cell. They relax too little within the cell for the phonons' energy to be told from noise, but by a classical estimate the band is 0.24 eV wide at half its height at 300 K. As it came, that energy is 45 meV, for a Huang–Rhys factor of 4.5, which is only for information. The two states' parabolas cross 0.78 eV up, which is the classical barrier to capture without light. Any error in HSE06's gap passes into these energies.", "At a charge of +2 at least one starting structure didn't settle, or rearranged the whole cell, and is left out. Where Yb has a partly filled d or f shell, its levels are less sure, since r²SCAN misplaces such a shell. Spin–orbit coupling is left out, though it is strong in the f shell of Yb. Not every starting structure settled in the search for a distortion that traps a hole at a charge of 0, so a lower state at a charge of +1 may have been missed."]}, "run_times": {"this_property": ["Our DFT code, r²SCAN single point, 2 runs (7 atoms): 6 s (75 k-points) and 7 s (243 k-points) on 4 vCPUs (Intel Xeon Platinum 8488C).", "Our DFT code, r²SCAN single point with band energies, 5 runs (7 atoms, 75 k-points): from 4 s (bands at 5 k-points) to 8 s (bands at 55 k-points) on 4 vCPUs, summing to 29 s.", "Our DFT code, HSE06 single point with band energies (7 atoms, 147 k-points, bands at 2 k-points): 58 s on 16 vCPUs (AMD EPYC).", "Our DFT code, r²SCAN single point with band energies (7 atoms, 147 k-points, bands at 4 k-points): 7 s on 4 vCPUs (AMD EPYC).", "Our DFT code, r²SCAN DFPT Γ-point phonons, permittivity and Born charges with their ground state (7 atoms, 100 k-points, 600-point k-mesh for the density and further k-points of its own for the field's response): 37 s on 16 vCPUs (AMD EPYC).", "pydefect, finite-size charge corrections, 17 runs: 2 to 3 s each on 4 vCPUs (AMD EPYC), summing to 42 s.", "Its runs, timed or not, include those on the perfect crystal, and any on an element, but not those behind its hull of competing phases."]}}